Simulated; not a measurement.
{"material": "amorphous SiO₂/largely crystalline HfO₂ with an oxide layer of Ba, at 3.6×10¹⁴ cations/cm²", "family": "thinner and thicker dipole layers between amorphous silica and largely crystalline hafnia", "design": {"dopant": "Ba", "codopant": null, "share": 50, "cations": 4}, "added_cations_1e14_per_cm2": {"Ba": 3.63}, "method": "Learned potentials made this structure. NEP89 quenched the two films, and PET-MAD relaxed them, and then, with every mass set to 25 u, melted the middle of the stack at 5000 K, held it at 3200 K for 4.5 ps, cooled it to 1400 K in 9 ps and then to 100 K, and relaxed it. r²SCAN at 500 eV (PAW, Γ point, dipole correction) then relaxed it for up to 12 steps, towards 0.12 eV/Å. Atoms tagged 0 stayed where the potentials put them, and those tagged 2 moved as one body. The undoped stacks' and crystalline oxides' values were calculated beforehand in the DFT code, with the same PAW files. A threshold shift is the vacuum step of a blank, which is the same stack with a layer of HfO₂, less this stack's. The blank's layer has as many cations as this one. What HSE06 adds to the blank is taken from a blank with eight. No cell was tested for whether bonds still join the silica to the hafnia.", "check_against_measurements": "At this dose the method failed its check. With La, Al and Y, mean shifts from the blank were 0.165 V off, where predicting no shift gives 0.166, though the three came out in the measured order. From the stack with no layer, which wasn't the check's zero, they were 0.05 V off. The measured values were interpolated or scaled from other doses, and the other elements and quantities are unchecked at this one. No measured shift was compared for Ba.", "limits": "There is no silicon channel, gate metal or fixed charge, and the layer was put at the interface by hand. The potentials have no explicit long-range electrostatics. PET-MAD's energies favour large dipoles more than r²SCAN's do, so it probably exaggerates differences between layers. The slab's free faces can set its gap. The melt's height is fixed by an assumed volume for each oxide, which the added thickness mostly repeats.", "note": "This is one small glass. Its step scatters from glass to glass by 0.6 to 1.2 V, depending on the layer, so only the mean of many is a prediction. A state's shares are as the DFT code divides it among the atoms, and another division would give other shares.", "zero_of_the_shifts": "The blank only adds HfO₂ to HfO₂, which should shift nothing, yet its vacuum step lies 0.21 ± 0.05 V from that of the stack with no layer, for an unknown cause. So the zero of these shifts is unsure by about that much, and those from the blank were mostly more negative than the measured ones.", "threshold_shift_of_all_cells_V": {"mean": -0.871, "standard_error": 0.087, "cells": 127, "mean_from_the_stack_with_no_layer": -0.658}, "r2SCAN": {"vacuum_step_hafnia_less_silica_eV": -0.438, "slab_gap_eV": 4.287, "highest_filled_state_shares": {"O": 0.95, "Si": 0.0, "Hf": 0.05, "Ba": 0.0}, "lowest_empty_state_shares": {"O": 0.57, "Si": 0.06, "Hf": 0.27, "Ba": 0.1}, "threshold_shift_V": -0.076, "largest_force_left_eV_per_angstrom": 0.08, "dopants": {"Ba": {"effective_coordination_number": 5.02, "oxygen_bond_angstrom": 2.707, "share_of_its_oxygens_on_Si": 0.7, "share_of_its_oxygens_on_Hf": 0.45}}, "Si_O_Si_bridges": 43, "oxygens_on_one_Si": 10, "O_O_bonds": 0}, "structure_from_the_learned_potentials": {"cell_angstrom": [10.5, 10.5, 28.0], "elements": "O O O Si O O Si O O Si Si Si O O Si Si O Si O Si O Si Si Si O O Si O Si O O O Si Si O O Si O O Si O O Si O O O O O O O O O O Si O Si Si O O Si O O O O O O O O Si O O O O Hf Hf O O O O O O O O Hf Hf O O Hf O O O Hf O O O O Hf Hf O O O O Hf O Hf O O O Hf O Hf Hf O O O O O Hf Hf Hf O O O Hf Hf O O Hf O Hf O O O Hf O Hf O O O O Hf O Hf O Ba Ba O O O Ba Ba O", "tags": "01101111001111000100001000001101110101111011110100001100111001111000101021211221222121121211111111222211122221221211122112212211122222112112221111111111", "positions_angstrom": [[9.99, 1.163, 5.289], [6.986, 1.064, 13.583], [4.822, 9.659, 10.538], [6.334, 0.602, 7.078], [10.224, 8.173, 9.237], [7.647, 5.451, 12.316], [7.916, 3.906, 11.824], [0.372, 9.407, 11.314], [8.33, 4.993, 7.781], [7.31, 4.896, 9.045], [0.128, 1.693, 9.177], [4.201, 8.295, 9.795], [8.267, 9.472, 10.438], [0.653, 2.683, 10.378], [10.016, 8.405, 7.669], [2.273, 7.023, 6.899], [2.165, 5.665, 6.001], [7.496, 6.831, 11.487], [5.89, 4.426, 8.365], [10.462, 2.546, 6.078], [2.137, 4.033, 8.07], [7.879, 7.685, 5.855], [2.678, 4.019, 15.915], [8.198, 4.75, 6.164], [9.816, 9.944, 7.168], [5.176, 10.099, 6.526], [4.969, 8.501, 6.748], [7.59, 0.715, 6.06], [6.34, 1.628, 12.274], [7.129, 6.325, 9.948], [8.616, 7.689, 7.293], [6.932, 5.24, 14.99], [1.338, 4.025, 11.027], [9.608, 8.617, 10.652], [2.608, 6.528, 8.424], [7.942, 3.903, 10.171], [9.007, 10.452, 5.843], [1.474, 3.998, 12.59], [2.914, 4.319, 10.406], [7.804, 0.374, 9.79], [2.57, 0.082, 11.64], [3.49, 7.952, 6.304], [5.527, 8.313, 13.687], [9.035, 7.414, 11.568], [9.142, 1.232, 9.566], [4.716, 1.396, 12.122], [8.546, 9.016, 5.092], [9.132, 3.328, 12.642], [6.987, 0.029, 8.444], [0.841, 7.789, 6.948], [8.214, 6.169, 5.322], [1.482, 3.083, 5.717], [6.213, 8.781, 15.081], [4.196, 10.39, 11.836], [6.249, 7.796, 6.01], [5.566, 3.624, 6.966], [2.192, 5.191, 9.196], [6.521, 7.731, 12.465], [1.162, 0.443, 9.308], [2.477, 4.132, 6.485], [10.492, 2.224, 7.66], [6.443, 3.272, 12.219], [2.605, 8.824, 9.658], [4.277, 6.996, 10.687], [4.607, 9.542, 13.143], [5.664, 2.043, 7.279], [4.088, 3.887, 6.338], [4.992, 8.235, 8.337], [1.694, 9.894, 10.425], [6.736, 4.058, 5.918], [0.795, 5.288, 10.078], [9.41, 3.754, 5.734], [3.545, 0.341, 20.894], [8.92, 0.166, 18.589], [2.133, 5.597, 21.379], [1.745, 8.777, 15.404], [2.113, 1.855, 19.259], [8.754, 2.099, 22.859], [8.756, 9.095, 22.86], [2.252, 5.859, 19.327], [1.018, 0.348, 21.094], [6.269, 3.849, 21.094], [0.696, 9.098, 22.906], [5.914, 5.595, 16.53], [10.049, 0.347, 22.486], [2.364, 9.121, 19.169], [4.568, 7.265, 16.716], [2.134, 9.097, 21.38], [4.274, 4.287, 15.696], [8.754, 5.599, 22.862], [10.057, 8.967, 18.623], [8.794, 3.831, 18.774], [7.317, 2.392, 19.332], [10.4, 0.412, 17.03], [6.829, 3.95, 17.421], [7.484, 0.108, 17.142], [3.663, 7.201, 18.764], [5.596, 3.651, 19.029], [8.797, 7.342, 20.902], [3.504, 9.095, 22.852], [8.797, 0.343, 20.903], [0.695, 2.098, 22.907], [1.189, 9.281, 17.34], [2.425, 0.414, 17.19], [2.939, 7.252, 15.461], [6.27, 0.35, 21.094], [3.544, 3.845, 20.896], [1.016, 3.847, 21.091], [4.797, 7.347, 22.481], [10.027, 5.512, 19.217], [7.385, 9.098, 21.387], [2.132, 2.098, 21.379], [7.577, 8.974, 19.143], [5.943, 2.098, 22.908], [7.536, 5.472, 19.34], [2.14, 7.296, 17.392], [9.859, 2.028, 18.87], [4.797, 0.346, 22.48], [10.049, 3.847, 22.485], [1.028, 2.131, 17.587], [2.272, 3.948, 17.504], [1.019, 7.347, 21.093], [6.27, 7.349, 21.096], [0.907, 5.558, 17.801], [4.797, 3.847, 22.48], [5.944, 5.597, 22.908], [10.182, 3.887, 17.173], [6.397, 8.909, 17.162], [4.852, 5.482, 18.561], [7.384, 2.099, 21.386], [3.502, 2.096, 22.85], [3.504, 5.599, 22.851], [0.697, 5.596, 22.906], [10.049, 7.347, 22.485], [4.76, 2.024, 18.314], [8.806, 7.192, 18.703], [3.546, 7.343, 20.895], [4.828, 9.276, 18.341], [7.256, 7.103, 17.258], [8.794, 3.846, 20.903], [7.384, 5.598, 21.388], [5.944, 9.1, 22.907], [3.616, 0.434, 18.797], [4.376, 7.17, 14.008], [9.323, 5.512, 14.643], [6.165, 1.97, 15.717], [1.936, 5.465, 15.432], [6.928, 1.158, 10.848], [1.896, 2.684, 15.42], [0.54, 1.732, 13.373], [4.437, 5.12, 12.348], [10.013, 6.848, 17.028]]}, "structure_after_r2SCAN": {"cell_angstrom": [10.5, 10.5, 28.0], "elements": "O O O Si O O Si O O Si Si Si O O Si Si O Si O Si O Si Si Si O O Si O Si O O O Si Si O O Si O O Si O O Si O O O O O O O O O O Si O Si Si O O Si O O O O O O O O Si O O O O Hf Hf O O O O O O O O Hf Hf O O Hf O O O Hf O O O O Hf Hf O O O O Hf O Hf O O O Hf O Hf Hf O O O O O Hf Hf Hf O O O Hf Hf O O Hf O Hf O O O Hf O Hf O O O O Hf O Hf O Ba Ba O O O Ba Ba O", "tags": "01101111001111000100001000001101110101111011110100001100111001111000101021211221222121121211111111222211122221221211122112212211122222112112221111111111", "positions_angstrom": [[9.99, 1.163, 5.289], [7.295, 0.796, 13.469], [4.856, 9.472, 10.635], [6.334, 0.602, 7.078], [10.214, 8.118, 9.232], [7.636, 5.336, 12.238], [7.961, 3.807, 11.75], [0.398, 9.333, 11.299], [8.33, 4.993, 7.781], [7.31, 4.896, 9.045], [0.158, 1.641, 9.151], [4.209, 8.17, 9.798], [8.3, 9.446, 10.423], [0.717, 2.619, 10.32], [10.016, 8.405, 7.669], [2.273, 7.023, 6.899], [2.165, 5.665, 6.001], [7.45, 6.747, 11.48], [5.89, 4.426, 8.365], [10.462, 2.546, 6.078], [2.137, 4.033, 8.07], [7.879, 7.685, 5.855], [2.454, 3.095, 15.67], [8.198, 4.75, 6.164], [9.816, 9.944, 7.168], [5.176, 10.099, 6.526], [4.969, 8.501, 6.748], [7.59, 0.715, 6.06], [6.49, 1.431, 12.284], [7.133, 6.304, 9.921], [8.616, 7.689, 7.293], [6.566, 4.687, 14.643], [1.523, 3.867, 11.017], [9.608, 8.55, 10.657], [2.608, 6.528, 8.424], [7.919, 3.839, 10.111], [9.007, 10.452, 5.843], [1.74, 3.666, 12.552], [3.057, 4.152, 10.313], [7.836, 0.333, 9.764], [2.616, 0.036, 11.599], [3.49, 7.952, 6.304], [5.257, 7.916, 13.634], [8.97, 7.385, 11.581], [9.173, 1.207, 9.587], [4.862, 1.138, 12.338], [8.546, 9.016, 5.092], [9.238, 3.319, 12.52], [6.987, 0.029, 8.444], [0.841, 7.789, 6.948], [8.214, 6.169, 5.322], [1.482, 3.083, 5.717], [5.931, 8.278, 15.056], [4.206, 10.212, 11.91], [6.249, 7.796, 6.01], [5.566, 3.624, 6.966], [2.305, 5.166, 9.228], [6.373, 7.515, 12.446], [1.162, 0.361, 9.282], [2.477, 4.132, 6.485], [10.492, 2.224, 7.66], [6.58, 3.062, 12.222], [2.636, 8.764, 9.652], [4.244, 6.805, 10.582], [4.439, 9.273, 13.208], [5.664, 2.043, 7.279], [4.088, 3.887, 6.338], [4.992, 8.235, 8.337], [1.725, 9.83, 10.404], [6.736, 4.058, 5.918], [0.974, 5.231, 10.212], [9.41, 3.754, 5.734], [3.293, -0.699, 20.666], [8.678, -0.772, 18.431], [1.881, 4.558, 21.151], [1.389, 7.675, 15.221], [1.875, 0.824, 19.019], [8.502, 1.059, 22.631], [8.503, 8.055, 22.632], [2.03, 4.831, 19.101], [0.766, -0.692, 20.866], [6.017, 2.809, 20.866], [0.444, 8.059, 22.678], [5.686, 4.618, 16.285], [9.797, -0.693, 22.258], [2.061, 8.115, 18.97], [4.458, 6.325, 16.49], [1.882, 8.057, 21.152], [4.023, 3.488, 15.42], [8.502, 4.559, 22.633], [9.778, 8.01, 18.57], [8.599, 2.827, 18.532], [7.112, 1.366, 19.081], [10.145, -0.635, 16.895], [6.54, 2.897, 17.076], [7.222, -0.877, 17.046], [3.519, 6.172, 18.578], [5.401, 2.609, 18.757], [8.545, 6.302, 20.674], [3.252, 8.055, 22.624], [8.545, -0.697, 20.675], [0.443, 1.059, 22.679], [0.854, 8.17, 17.204], [2.168, -0.661, 16.951], [2.713, 6.308, 15.268], [6.018, -0.69, 20.866], [3.292, 2.805, 20.668], [0.764, 2.808, 20.863], [4.545, 6.308, 22.253], [9.787, 4.514, 18.935], [7.133, 8.059, 21.159], [1.88, 1.059, 21.151], [7.301, 7.922, 18.961], [5.691, 1.058, 22.679], [7.28, 4.404, 19.088], [2.06, 6.306, 17.195], [9.674, 1.056, 18.656], [4.544, -0.693, 22.252], [9.797, 2.807, 22.257], [0.823, 1.086, 17.35], [2.092, 2.922, 17.263], [0.767, 6.307, 20.865], [6.018, 6.309, 20.868], [0.759, 4.562, 17.578], [4.545, 2.807, 22.252], [5.692, 4.557, 22.68], [9.989, 2.91, 16.94], [6.169, 7.898, 17.107], [4.64, 4.473, 18.353], [7.132, 1.059, 21.158], [3.25, 1.056, 22.622], [3.252, 4.559, 22.623], [0.445, 4.557, 22.678], [9.797, 6.307, 22.257], [4.532, 0.962, 18.101], [8.614, 6.224, 18.527], [3.294, 6.303, 20.666], [4.571, 8.196, 18.271], [7.165, 6.128, 16.994], [8.542, 2.806, 20.675], [7.132, 4.558, 21.16], [5.692, 8.06, 22.679], [3.332, -0.615, 18.572], [4.105, 6.768, 13.808], [9.018, 5.187, 14.639], [5.802, 0.704, 15.508], [1.634, 4.532, 15.319], [6.877, 1.074, 10.768], [1.758, 1.741, 15.129], [0.325, 1.425, 13.08], [4.569, 4.722, 12.313], [9.998, 6.113, 16.93]]}, "run_times": ["melt and quench of 2 cells with the learned potential PET-MAD, 64 runs (152 atoms): 2,449 to 5,325 s each on 4 vCPUs (AMD EPYC, Intel Xeon).", "r²SCAN relaxation, 127 runs (152 atoms): 85 to 1,193 s each on 16 vCPUs (AMD EPYC, Intel Xeon).", "HSE06 single point, 4 runs (152 atoms): 328 to 542 s each on 16 vCPUs (AMD EPYC)."]}